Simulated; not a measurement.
{"formula": "Mo3Te4", "space_group": "R-3", "property": "core-level shift in X-ray photoemission", "of": {"line": "Te 3d", "reference": "NiTe₂, in space group 164"}, "method": {"name": "r²SCAN without spin–orbit coupling, with a core electron lifted to the Fermi level on one atom in a supercell of 28 atoms, and the valence electrons relaxed (ΔSCF). Our own script subtracts the reference crystal's result", "program": "VASP 6.6.1", "known_error": "In our tests on 43 lines of metals it missed the measured shifts by 0.3 eV on average, and Pd's and Pt's in intermetallics were about 0.6 too high."}, "notes": ["The sites of Te are numbered as the structure lists them, and a value without a site is the mean over its atoms.", "A positive shift is a higher binding energy than the reference's. The initial-state part is from the level's depth in the ground state, and the screening part is positive where the hole is screened less well than in the reference. Satellites, vibrations and surfaces are left out.", "The level's depth is from the crystal's own cell, and the screening part from two runs of the supercell with the same settings, with the hole and without. There the hole's atom is a species of its own, and the others may have softer PAW files.", "The reference was calculated at its measured structure."], "caution": "The crystal's structure or ground state is in some doubt; see the notes after the results.", "values": {"binding_energy_from_the_fermi_level_eV": 572.08, "binding_energy_shift_eV": -0.54, "initial_state_part_eV": -0.92, "screening_part_eV": 0.39, "binding_energy_from_the_fermi_level_by_site_eV": {"Te1": 571.97, "Te2": 572.12}, "binding_energy_shift_by_site_eV": {"Te1": -0.65, "Te2": -0.5}, "initial_state_part_by_site_eV": {"Te1": -0.98, "Te2": -0.91}, "screening_part_by_site_eV": {"Te1": 0.32, "Te2": 0.41}, "counted_from": "the Fermi level", "reference_counted_from": "the Fermi level"}, "structure": {"cell": {"a": 10.367, "c": 11.922}, "sites": [["Mo", "18f", 0.0132, 0.155, 0.4049], ["Te", "6c", 0, 0, 0.2149], ["Te", "18f", 0.0091, 0.371, 0.2536]], "relaxed_in": "r²SCAN", "starting_structure": "a measured one from the Crystallography Open Database"}, "ground_state": {"method": "r²SCAN", "program": "our DFT code", "energy_above_hull_meV_per_atom": 0, "magnetic_order": "none"}, "notes_on_the_results": {"notes": ["The remaining notes are on the crystal's structure and ground state.", "Its volume ends 6% larger than in the measured structure from which it began, which is beyond the usual error."]}, "run_times": {"this_property": ["VASP, r²SCAN ground state with its core levels, 2 runs: 87 s (3 atoms, 3,757 k-points) and 2.4 min (14 atoms, 250 k-points) on 16 vCPUs.", "VASP, r²SCAN ΔSCF core-level binding energy from a ground state and a core-hole run, 3 runs: from 6.5 min (28 atoms, 50 k-points) to 10 min (54 atoms, 25 k-points) on 16 vCPUs, summing to 23 min.", "Together these used 7.3 vCPU-hours.", "Its runs, timed or not, include those on its reference."]}}